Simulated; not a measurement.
{"formula": "RuAsS", "space_group": "P2_1/c", "property": "elastic stiffness", "method": {"name": "r²SCAN, from the stresses under strains of about 1% with the atoms relaxed, at 0 K", "program": "dft", "known_error": "In our tests of r²SCAN on semiconductors and insulators without moments, the bulk modulus was typically 6% from the measured one (167 crystals), and the shear modulus 4%, mostly too high (57)."}, "notes": ["The constants are the independent ones, in Voigt's notation, with x along a and y in the plane of a and b.", "The first three moduli are a polycrystal's, as Hill's means of Reuss's and Voigt's bounds, and they give the sound speeds and the Debye temperature. The hydrostatic bulk modulus is a single crystal's, in the limit of zero pressure. The minimum conductivity is Cahill's estimate of what vibrations alone would carry in the same solid fully disordered, at high temperature, and isn't the crystal's.", "An elastically stable crystal can still have unstable vibrations."], "values": {"bulk_modulus_GPa": 166, "shear_modulus_GPa": 115, "young_modulus_GPa": 280, "poisson_ratio": 0.22, "elastically_stable": true, "elastic_constants_GPa": {"C11": 325, "C12": 75.7, "C13": 81.5, "C22": 386, "C23": 66.3, "C33": 335, "C44": 100, "C55": 100, "C66": 116, "C15": 18.8, "C25": -16.9, "C35": -18.3, "C46": -24.3}, "density_g_per_cm3": 7.09, "hydrostatic_bulk_modulus_GPa": 165, "bulk_modulus_bounds_GPa": [165, 166], "shear_modulus_bounds_GPa": [111, 118], "universal_anisotropy_index": 0.32, "bulk_over_shear_modulus": 1.44, "young_moduli_along_x_y_z_GPa": [290, 358, 304], "linear_compressibilities_along_x_y_z_per_TPa": [2.1, 1.83, 2.13], "longitudinal_sound_speed_km_per_s": 6.7, "transverse_sound_speed_km_per_s": 4.02, "mean_sound_speed_km_per_s": 4.45, "debye_temperature_K": 523, "minimum_lattice_thermal_conductivity_W_per_m_K": 1.3}, "measured": ["Measured: density 7.08 g/cm³ (ruarsite).", "Measured: density 7.08 g/cm³ (arsenopyrite type, 298 K, X-ray density)."], "structure": {"cell": {"a": 5.924, "b": 5.91, "c": 5.97, "beta": 111.15}, "sites": [["Ru", "4e", 0.216, 0.0052, 0.2036], ["As", "4e", 0.35, 0.6259, 0.1283], ["S", "4e", 0.1573, 0.126, 0.815]], "relaxed_in": "r²SCAN", "starting_structure": "a calculated one from the Materials Project"}, "ground_state": {"method": "r²SCAN", "program": "dft", "energy_above_hull_meV_per_atom": 0, "magnetic_order": "none"}, "notes_on_the_results": {"notes": ["The remaining notes are on the crystal's structure and ground state.", "At its size, the gap in r²SCAN is typically 20 to 40% too narrow, by our tests, and can be under half the real one."]}, "run_times": {"this_property": ["r²SCAN relaxation in a fixed cell for the elastic constants, 8 runs (12 atoms, 96 k-points, 5 steps): 13 to 23 s each on 16 vCPUs (AMD EPYC), summing to 2.3 min."]}}